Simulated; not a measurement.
{"formula": "NaLiMoBr6", "space_group": "P-31c", "property": "band gap", "method": {"name": "HSE06, without phonons or spin–orbit coupling", "program": "dft", "known_error": "In our one test on a magnet of a 4d or 5d metal HSE06's gap was about 2 eV wider than the measured one, and in 44 magnetic insulators of 3d metals it missed by 0.7 eV on average."}, "notes": ["The least direct gap is taken within one spin.", "An atomic sphere holds only a third to three quarters of a 4d or 5d ion's spin.", "The remaining notes are on the crystal's structure and ground state.", "r²SCAN+U+rVV10 can choose the wrong magnetic order, or give one to a crystal that really has none."], "caution": "The crystal's structure or ground state is in some doubt; see the notes after the results.", "structure": {"cell": {"a": 6.742, "c": 12.439}, "sites": [["Na", "2b", 0, 0, 0], ["Li", "2c", "1/3", "2/3", 0.25], ["Mo", "2d", "2/3", "1/3", 0.25], ["Br", "12i", 0.015, 0.3639, 0.6318]], "relaxed_in": "r²SCAN+U+rVV10 (U = 2.7 eV on Mo)", "starting_structure": "a calculated one from the Alexandria database"}, "values": {"band_gap_eV": 0.9, "gap_type": "indirect", "valence_top_at": "M", "conduction_bottom_at": "Γ", "least_direct_gap_eV": 1.2, "least_direct_gap_at": "Γ", "sizes_of_the_largest_moments_within_atomic_spheres_μB": {"Mo": 1.54}}, "ground_state": {"method": "r²SCAN+U+rVV10", "program": "dft", "energy_above_hull_meV_per_atom": 56, "band_gap_eV": 0.32, "magnetic_order": "ferromagnetic"}, "notes_on_the_results": {"notes": ["Both edges belong to the majority spin.", "The remaining notes are on the crystal's structure and ground state.", "The gap in r²SCAN+U+rVV10 may be too narrow, but a U on Mo or W can also open a gap in a crystal that is really a metal."]}, "run_times": {"this_property": ["HSE06 single point with band energies, 2 runs (18 atoms, 18 k-points, bands at 2 k-points, spin-polarised): 49 to 59 s each on 16 vCPUs (Intel Xeon).", "PBEsol+U single point, 6 runs (18 atoms, 12 k-points, spin-polarised): 13 to 30 s each on 4 vCPUs (Intel Xeon), summing to 2.3 min.", "PBEsol+U search for the lowest filling of the orbitals (18 atoms, 12 k-points, spin-polarised, light settings): 92 s on 4 vCPUs (Intel Xeon).", "Together these used 44 vCPU-minutes."]}}